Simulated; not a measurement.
{"formula": "Mg2RhZn", "space_group": "Cmcm", "property": "Bader charges", "method": {"name": "r²SCAN, with Bader's analysis of the density", "program": "our DFT code", "known_error": "In our tests on over 100 crystals, our DFT code's and VASP's mean charges of an element differed by 0.01 e in the median, and by about 0.3 e at most, in perchlorates, where our DFT code's match a calculation with all the electrons."}, "notes": ["A Bader charge is not an oxidation state: in a salt it's usually smaller, and in an alloy it also counts how the atoms share the space.", "Our own script averages the atoms' charges, and gives any maximum of the density on a bond between two like atoms of a non-metal or metalloid to those atoms.", "Electrons between the atoms, as in an electride, count as an atom's unless the density has a maximum there."], "structure": {"cell": {"a": 8.041, "b": 6.764, "c": 4.872}, "sites": [["Mg", "8g", 0.1827, 0.3477, 0.25], ["Rh", "4c", 0, 0.6769, 0.25], ["Zn", "4a", 0, 0, 0]], "relaxed_in": "r²SCAN", "starting_structure": "a calculated one from the Open Quantum Materials Database"}, "values": {"mean_charges_e": {"Mg": 1.52, "Rh": -2.67, "Zn": -0.38}, "mean_basin_volumes_Å3": {"Mg": 6.4, "Rh": 34.5, "Zn": 18.9}}, "ground_state": {"method": "r²SCAN", "program": "our DFT code", "energy_above_hull_meV_per_atom": 0, "magnetic_order": "none"}, "run_times": {"this_property": ["Our DFT code, r²SCAN single point with Bader charges (8 atoms, 600 k-points): 28 s on 4 vCPUs (AMD EPYC)."]}}